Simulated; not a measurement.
{"formula": "Li2U3V2O15", "space_group": "I4_1/amd", "property": "Bader charges", "method": {"name": "r²SCAN, with Bader's analysis of the density", "program": "our DFT code", "known_error": "In our tests on over 100 crystals, our DFT code's and VASP's mean charges of an element differed by 0.01 e in the median, and by about 0.3 e at most, in perchlorates, where our DFT code's match a calculation with all the electrons."}, "notes": ["Sites are numbered by element in the order of the structure's list, and are given only where an element's atoms differ by 0.05 e or more.", "A Bader charge is not an oxidation state: in a salt it's usually smaller, and in an alloy it also counts how the atoms share the space.", "Our own script averages the atoms' charges, and gives any maximum of the density on a bond between two like atoms of a non-metal or metalloid to those atoms.", "The values leave out spin–orbit coupling.", "The remaining notes are on the crystal's structure and ground state.", "Where empty 5f levels set the gap, that in r²SCAN can be far narrower than a hybrid functional's, and we haven't tested it against measurement.", "With spin–orbit coupling a gap in r²SCAN is usually too narrow, so it needn't be nearer the real one than the gap without."], "caution": "The crystal's structure or ground state is in some doubt; see the notes after the results.", "values": {"mean_charges_e": {"Li": 0.92, "U": 3.09, "V": 2.28, "O": -1.04}, "charges_of_unlike_sites_e": {"O1": -1.09, "O2": -0.98, "O3": -1.0, "O4": -1.07, "O5": -1.08}, "mean_basin_volumes_Å3": {"Li": 3.6, "U": 14.8, "V": 7.6, "O": 17.4}}, "structure": {"origin_choice": 2, "cell": {"a": 7.36, "c": 24.672}, "sites": [["Li", "8e", 0, 0.25, 0.0307], ["U", "4a", 0, 0.75, 0.125], ["U", "8e", 0, 0.25, 0.2895], ["V", "8e", 0, 0.25, 0.1568], ["O", "4b", 0, 0.25, 0.375], ["O", "8e", 0, 0.25, 0.8017], ["O", "16h", 0, 0.0049, 0.2875], ["O", "16h", 0, 0.059, 0.1178], ["O", "16h", 0, 0.0737, 0.548]], "relaxed_in": "r²SCAN", "starting_structure": "a calculated one from the Materials Project"}, "ground_state": {"method": "r²SCAN", "program": "our DFT code", "energy_above_hull_meV_per_atom": 0, "magnetic_order": "none"}, "notes_on_the_results": {"notes": ["The remaining notes are on the crystal's structure and ground state.", "The ground state's band edges weren't searched for again with spin–orbit coupling, so its gap with that may be too wide."]}, "run_times": {"this_property": ["Our DFT code, r²SCAN single point with Bader charges (44 atoms, 75 k-points): 42 s on 16 vCPUs (AMD EPYC)."]}}